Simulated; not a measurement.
{"formula": "TlAgPSe3", "space_group": "P2_1/c", "property": "orbital make-up of the electronic states", "method": {"name": "r²SCAN+rVV10, with Löwdin's projections of the states", "program": "our DFT code", "known_error": "In our tests on 61 crystals, our DFT code and VASP agreed within 0.05 eV on a centre and 1 point on a share nine times in ten, but another choice of orbitals often changes a share by 10 to 60% of itself, and typically moves a centre by 0.1 eV, or by 0.3 for an early metal's d and 0.7 for a metal's p."}, "notes": ["Our DFT code projects the states on free atoms' orbitals, made orthogonal by Löwdin's method, and our own script averages over energy, so counts and shares are approximate.", "A shell's centre is the mean energy of the middle 80% of its filled states, over all its element's atoms, and its marks are the means around their 10% and 90% points. Its count includes its share of the bonds, so a formally empty shell has one too.", "The shares of the highest filled and the lowest empty state are means over any states that are degenerate with them. Those within 0.3 eV can differ, since a flatter band nearby can outweigh that state.", "The rest of the states lies in shells that aren't named, such as most elements' outer s, or in no orbital, as between the atoms. Most metals' empty p shells aren't projected on, so their neighbours' counts and shares take in part of that weight.", "These states are calculated without spin–orbit coupling, which would split Se 4p and Tl 6p.", "The remaining notes are on the crystal's structure and ground state.", "r²SCAN+rVV10 puts Cu's and Ag's filled d levels too high, so such a compound's gap is typically 0.6 to 1.1 eV too narrow, and can close."], "values": {"filled_shells": {"Tl 6s": {"electrons_per_atom": 1.9, "centre_eV": -4.57, "lower_mark_eV": -6.2, "upper_mark_eV": -1.1}, "Tl 6p": {"electrons_per_atom": 1.0, "centre_eV": null, "lower_mark_eV": null, "upper_mark_eV": -1.1}, "Ag 4d": {"electrons_per_atom": 9.8, "centre_eV": -3.49, "lower_mark_eV": -4.4, "upper_mark_eV": -1.8}, "P 3p": {"electrons_per_atom": 3.0, "centre_eV": null, "lower_mark_eV": null, "upper_mark_eV": -2.7}, "Se 4p": {"electrons_per_atom": 4.5, "centre_eV": -2.73, "lower_mark_eV": -6.2, "upper_mark_eV": -0.6}}, "shares_within_0.3_eV_of_the_valence_band_top_percent": {"Se 4p": 77, "Ag 4d": 12, "Tl 6s": 5, "Tl 6p": 2, "P 3p": 1, "the rest": 4}, "shares_within_0.3_eV_of_the_conduction_band_bottom_percent": {"Se 4p": 39, "Tl 6p": 18, "P 3p": 8, "Ag 4d": 1, "the rest": 32}, "shares_of_the_highest_filled_state_percent": {"Se 4p": 81, "Ag 4d": 9, "Tl 6s": 4, "Tl 6p": 1, "P 3p": 1, "the rest": 3}, "shares_of_the_lowest_empty_state_percent": {"Se 4p": 39, "Tl 6p": 16, "P 3p": 7, "Ag 4d": 1, "Tl 6s": 1, "the rest": 36}}, "structure": {"cell": {"a": 10.242, "b": 12.56, "c": 9.617, "beta": 96.43}, "sites": [["Tl", "4e", 0.0776, 0.1169, 0.1157], ["Tl", "4e", 0.3235, 0.6765, 0.8879], ["Ag", "4e", 0.2117, 0.5534, 0.291], ["Ag", "4e", 0.3303, 0.183, 0.7618], ["P", "4e", 0.0466, 0.0816, 0.5041], ["P", "4e", 0.4347, 0.0243, 0.0856], ["Se", "4e", 0.0696, 0.1258, 0.7271], ["Se", "4e", 0.1027, 0.6876, 0.1032], ["Se", "4e", 0.2292, 0.0725, 0.4088], ["Se", "4e", 0.2698, 0.5889, 0.5581], ["Se", "4e", 0.3781, 0.193, 0.0408], ["Se", "4e", 0.4535, 0.5055, 0.2073]], "relaxed_in": "r²SCAN+rVV10", "starting_structure": "a calculated one from the Materials Project"}, "ground_state": {"method": "r²SCAN+rVV10", "program": "our DFT code", "energy_above_hull_meV_per_atom": 0, "magnetic_order": "none"}, "notes_on_the_results": {"notes": ["Part of Tl 6p lies far down, among the s bands, which pull its lower mark down to −13.7 eV, and can pull its centre too, which comes out at −4.05 eV, so neither is given as a value.", "Part of P 3p lies far down, among the s bands, which pull its lower mark down to −13.4 eV, and can pull its centre too, which comes out at −6.59 eV, so neither is given as a value.", "Energies are from the valence-band top, and states are counted down to −12 eV, or −17 for Tl 6s, Tl 6p, P 3p and Se 4p. A shell may have gaps between its marks, so its centre is a mean and needn't be a level. Weight in a distant band can pull a mark far out, and the centre too."]}, "run_times": {"this_property": ["Our DFT code, r²SCAN+rVV10 single point with density of states (48 atoms, 3×3×3 k-mesh, 180-point k-mesh for the density of states): 13 min on 16 vCPUs (Intel Xeon)."]}}